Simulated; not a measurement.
{"formula": "SrPd2SbAs", "space_group": "P4/nmm", "property": "Mössbauer parameters", "of": {"nucleus": "121Sb"}, "method": {"name": "r²SCAN", "program": "dft", "known_error": "In our tests its isomer shifts missed 16 measured ones by 0.5 mm/s on average, and its quadrupole couplings missed 83 measured ones of various elements, three of them Sb's, by 10% in the median."}, "notes": ["The parameters are for atoms at rest. Velocities are for the γ ray of 37.13 keV. The coupling is eQVzz, for the ground level's tabulated quadrupole moment Q of −543 mb (Stone, IAEA, INDC(NDS)-0833, 2021).", "The isomer shift is against InSb, from the density at the nucleus by a straight line that is fitted to the measured shifts of 16 sites. In our tests that line put InSb itself at +0.47 mm/s, and not at zero. How well it ranks similar crystals hasn't been tested.", "Spin–orbit coupling is left out, which can move the gradients at and beside Sb. In our tests it moved some heavy elements' by next to nothing, and Bi's in Bi₂Se₃ by over half."], "structure": {"origin_choice": 2, "cell": {"a": 4.596, "c": 10.307}, "sites": [["Sr", "2c", 0.25, 0.25, 0.2622], ["Pd", "2a", 0.75, 0.25, 0], ["Pd", "2c", 0.25, 0.25, 0.6075], ["Sb", "2c", 0.25, 0.25, 0.8653], ["As", "2b", 0.75, 0.25, 0.5]], "relaxed_in": "r²SCAN", "starting_structure": "a calculated one from the Open Quantum Materials Database"}, "values": {"sites": {"Sb": {"isomer_shift_mm_per_s": 1.26, "quadrupole_coupling_mm_per_s": -2.28, "Vzz_1e21_V_per_m2": 5.19, "asymmetry": 0, "Vzz_axis": "along c (towards a neighbouring Pd)"}}}, "ground_state": {"method": "r²SCAN", "program": "dft", "energy_above_hull_meV_per_atom": 0, "magnetic_order": "none"}, "notes_on_the_results": {"notes": ["By Löwdin's projections, Sb's valence shell holds 1.51 s and 3.54 p electrons, of which the p orbital along the axis of Vzz holds 1.12 electrons, and the two across it 1.21 each on average. These counts move charge from anions to cations, so they compare only between sites with like neighbours, and to about 0.03 electron. In our tests an imbalance of under 0.2 electron followed the gradient poorly. In a few test crystals an s electron was worth about −19 mm/s of shift, and a p electron +1."]}, "run_times": {"this_property": ["r²SCAN single point with electric field gradients, 2 runs (10 atoms): 13 s (968 k-points) and 14 s (1,800 k-points) on 16 vCPUs (AMD EPYC).", "r²SCAN single point (10 atoms, 384 k-points): 30 s on 4 vCPUs (AMD EPYC).", "Together these used 9.2 vCPU-minutes."]}}